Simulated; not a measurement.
{"formula": "KAgZrSe3", "space_group": "P2_1/m", "property": "relaxed structure and formation energy", "method": {"name": "r²SCAN+rVV10", "program": "dft"}, "notes": ["A learned potential took the relaxation's first steps, and DFT finished it. No distortion of lower symmetry was looked for, except any that an order of spins or orbitals brings, so the crystal may be unstable against one.", "The hull is built from a list of measured and predicted phases of these elements, in the same method. Most of those were relaxed by a learned potential and then loosely by DFT, which in a few left the potential's cell as it was.", "In our tests the cohesive energies of 22 transition metals missed by 0.4 eV per atom on average, and a compound carries its elements' errors in proportion.", "A label such as Se1 counts that element's sites, in the structure's order.", "The formation energy is relative to bcc K, fcc Ag, ω-Zr (lower in r²SCAN+rVV10 than its usual form) and trigonal Se.", "Our list of phases has no other structure of this formula, so none was compared.", "r²SCAN+rVV10 puts Cu's and Ag's filled d levels too high, so such a compound's gap is typically 0.6 to 1.1 eV too narrow, and can close."], "caution": "Some of these results are doubtful; see the notes after them.", "structure": {"cell": {"a": 8.167, "b": 3.968, "c": 9.983, "beta": 109.27}, "sites": [["K", "2e", 0.2535, 0.25, 0.2889], ["Ag", "2e", 0.0732, 0.25, 0.6029], ["Zr", "2e", 0.6914, 0.25, 0.1605], ["Se", "2e", 0.0946, 0.25, 0.8677], ["Se", "2e", 0.5509, 0.25, 0.8688], ["Se", "2e", 0.7245, 0.25, 0.4341]], "relaxed_in": "r²SCAN+rVV10", "before_relaxation": {"source": "a calculated one from the Alexandria database", "space_group": "P2_1/m", "cell": {"a": 8.598, "b": 4.01, "c": 9.941, "beta": 109.63}, "sites": [["K", "2e", 0.2345, 0.25, 0.2696], ["Ag", "2e", 0.0773, 0.25, 0.6049], ["Zr", "2e", 0.6876, 0.25, 0.1621], ["Se", "2e", 0.1125, 0.25, 0.8763], ["Se", "2e", 0.5426, 0.25, 0.8639], ["Se", "2e", 0.7359, 0.25, 0.441]]}}, "values": {"formation_energy_eV_per_atom": -1.265, "energy_above_hull_meV_per_atom": 0, "cohesive_energy_eV_per_atom": 4.29, "band_gap_eV": 0.7, "gap_is_direct": false, "least_direct_gap_eV": 0.8, "density_g_per_cm3": 5.17, "volume_Å3_per_atom": 25.45, "magnetic_order": "none", "dimensions_of_bonding": 3, "is_polar": false, "nearest_neighbours_Å": {"Ag–Se": 2.59, "Zr–Se": 2.65, "K–Se": 3.26}, "neighbours": {"K": "8 Se at 3.26 to 3.97 Å, 3 Ag (2 at 3.76 and 1 at 3.88 Å) and 2 K at 3.97 Å", "Ag": "4 Se (1 at 2.59, 2 at 2.68 and 1 at 2.79 Å), 2 Ag at 2.82 Å and 2 Zr at 3.20 Å [AgSe₄ tetrahedron, angles 95 to 118°]", "Zr": "6 Se at 2.65 to 2.76 Å and 2 Ag at 3.20 Å [ZrSe₆ octahedron, angles 82 to 105°]", "Se1": "1 Ag at 2.59 Å, 2 Zr at 2.72 Å and 3 K (2 at 3.40 and 1 at 3.97 Å)", "Se2": "3 Zr (2 at 2.75 and 1 at 2.76 Å) and 2 K at 3.26 Å", "Se3": "1 Zr at 2.65 Å, 3 Ag (2 at 2.68 and 1 at 2.79 Å) and 3 K (2 at 3.36 and 1 at 3.64 Å)"}, "shortest_distances_of_other_pairs_Å": {"Zr–Zr": 3.97}, "lowest_mixture_of_other_formulas": [{"formula": "ZrSe2", "space_group": "P-3m1", "share_of_atoms": 0.333, "formation_energy_eV_per_atom": -1.57, "structure_is_from": "the Materials Project"}, {"formula": "KAg3Se2", "space_group": "C2/m", "share_of_atoms": 0.333, "formation_energy_eV_per_atom": -0.496, "structure_is_from": "the Materials Project"}, {"formula": "K2ZrSe3", "space_group": "C2/m", "share_of_atoms": 0.333, "formation_energy_eV_per_atom": -1.59, "structure_is_by_analogy": true}], "energy_above_that_mixture_meV_per_atom": -46}, "notes_on_the_results": {"notes": ["With a gap as narrow as this crystal's, r²SCAN+rVV10 can put the wrong valley lowest, as it does in Ge.", "Through its 4 Se, Ag shares edges with 2 Ag and 2 Zr, and corners with 2 Ag (Ag–Se–Ag 95°) and 1 Zr. Through its 6 Se, Zr shares edges with 2 Ag and 4 Zr, and a corner with 1 Ag. That count leaves out K.", "No moments survive from a start with parallel spins.", "The band gap is indirect, from Γ to the zone-boundary point k = (0, 0, 0.5). The least direct gap lies at Γ. Here k is in the reciprocal axes of the conventional cell."], "on_the_method": {"known_error": "On compounds with a large volume per atom in our tests, it missed measured formation enthalpies by 0.06 eV per atom and volumes by 1.7% on average. Its competing phases and elements may have used any of our builds. Put on one zero, their energies agreed within 0.13 meV per atom in nine of ten, but about one magnetic run in fifty ended in another state."}}, "run_times": {"relaxation_and_ground_state": ["The learned potential PET-MAD, first guess at the structure, which DFT may not use (12 atoms): 19 s on 4 vCPUs (Intel Xeon).", "r²SCAN+rVV10 single point (12 atoms, 36 k-points, spin-polarised): 51 s on 4 vCPUs (Intel Xeon).", "r²SCAN+rVV10 single point, 2 runs (12 atoms): 10 s (140 k-points) and 19 s (144 k-points) on 16 vCPUs (Intel Xeon).", "r²SCAN+rVV10 relaxation (12 atoms, 60 k-points, 8 steps): 20 s on 16 vCPUs (Intel Xeon).", "r²SCAN+rVV10 single point with band energies, 2 runs (12 atoms, 80 k-points): 10 s (bands at 20 k-points) and 21 s (bands at 141 k-points) on 16 vCPUs (Intel Xeon).", "Together these used 26 vCPU-minutes."]}}